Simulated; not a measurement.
{"formula": "Ti2FeAs", "space_group": "P2_1/m", "property": "Bader charges", "method": {"name": "r²SCAN, with Bader's analysis of the density", "program": "our DFT code", "known_error": "In our tests on over 100 crystals, our DFT code's and VASP's mean charges of an element differed by 0.01 e in the median, and by about 0.3 e at most, in perchlorates, where our DFT code's match a calculation with all the electrons."}, "notes": ["A Bader charge is not an oxidation state: in a salt it's usually smaller, and in an alloy it also counts how the atoms share the space.", "Our own script averages the atoms' charges, and gives any maximum of the density on a bond between two like atoms of a non-metal or metalloid to those atoms.", "Electrons between the atoms, as in an electride, count as an atom's unless the density has a maximum there.", "The remaining notes are on the crystal's structure and ground state.", "r²SCAN puts the magnetic metals Cr, Fe and Co too low in energy beside many of their compounds, so one that has been made can seem unstable, most of all where that element is among its competing phases.", "r²SCAN can give a metal moments that are too large, or that the real one lacks, and can choose the wrong order."], "structure": {"cell": {"a": 5.072, "b": 3.607, "c": 7.088, "beta": 110.5}, "sites": [["Ti", "2e", 0.1944, 0.25, 0.4162], ["Ti", "2e", 0.7414, 0.25, 0.9371], ["Fe", "2e", 0.1096, 0.25, 0.7852], ["As", "2e", 0.6213, 0.25, 0.2875]], "relaxed_in": "r²SCAN", "starting_structure": "a guess, made by putting other elements into a structure that a learned potential had relaxed, and scaling its cell"}, "values": {"mean_charges_e": {"Ti": 1.3, "Fe": -1.1, "As": -1.49}, "mean_basin_volumes_Å3": {"Ti": 10.8, "Fe": 17.3, "As": 21.8}}, "ground_state": {"method": "r²SCAN", "program": "our DFT code", "energy_above_hull_meV_per_atom": 185, "magnetic_order": "antiferromagnetic"}, "run_times": {"this_property": ["Our DFT code, r²SCAN single point with Bader charges (16 atoms, 378 k-points, spin-polarised): 79 s on 16 vCPUs (AMD EPYC)."]}}